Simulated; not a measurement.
{"material": "MoNi₄ on Ga₂AsP(001)", "family": "metallic compounds on III–V and II–VI semiconductors", "design": {"semiconductor": "Ga2AsP", "face": "(001)", "contact": "MoNi4"}, "name": "MoNi₄ on Ga₂AsP(001)", "semiconductor": "Ga2AsP", "semiconductor_face": "(001)", "contact": "MoNi4", "contact_structure": "relaxed from COD 1523776", "contact_space_group": "I4/m", "spin": "none, so any magnetic order is left out", "terminating_element": null, "segregated_element": null, "method": "Periodic cells of alternating semiconductor and contact, each with two interfaces and its own orientation of the contact, which takes the strain. The learned potential PET-MAD chose each cell's endings and arrangement. Our DFT code then relaxed all but the semiconductor's middle in r²SCAN (PAW, 480 eV). A barrier joins r²SCAN's Fermi level to the bulk's HSE06 band edges through the electrostatic potential in that middle, with spin–orbit coupling in the valence edge. It and the interface energy are means of the cell's two interfaces. The interface energy is against the bulk semiconductor and the strained contact, whose strain energy is the learned potential's, at the chemical potentials given, which are in the middle of any range that is left free, and against the pure element for any added atoms. That with no reservoir has each cell at the potentials that favour it least, of those that the two crystals allow with the difference between the two mixed elements held as given. A relaxation has settled once its forces are under 0.12 eV/Å and the next step promises under 0.03 eV, or once they are under 0.35 eV/Å and two steps have gained under 0.03 eV.", "check_against_measurements": {"summary": "This method failed its comparison with measurements on such contacts. Against 47 published barriers of cleanly laid contacts on III–V crystals, nearly all pure metals and two on an antimony-covered face, it was 0.30 eV off (root mean square), and 0.19 eV too low on average. The difference between two contacts on one crystal was 0.22 eV off, which is worse than the 0.17 eV of predicting none, though the difference between two semiconductors under one metal did beat that. These compounds, the ordered alloys and interface energies are unchecked. So these values are this method's, and aren't known to be a real contact's.", "properties": {}}, "notes": ["arsenic's chemical potential is against its layers as r²SCAN relaxed them, which lie much further apart than in grey arsenic", "every interface is clean and at 0 K; the search lets the outer 3 to 4 Å of each crystal mix, which for a reactive metal can take up most or all of the contact, as that may be only 11 Å thick", "the search is short and can miss the lowest arrangement, and the barriers have no image lowering or band bending", "the k-mesh is shifted to leave out the zone's centre, so states at a band's very edge aren't sampled; a negative barrier means that the Fermi level lies in the band, and its size is rough", "VASP supplied the band edges' small steps from the k-mesh to the true extrema, and the spin–orbit shift", "the two mixed elements' chemical potentials differ as the energies of formation of GaAs and GaP do, or as nearly as the contact allows", "Ga₂AsP is an ordered crystal, which stands for the alloy with equal parts"], "caution": "Some of these results are doubtful; see the notes after them.", "electron_barrier_eV": 1.17, "hole_barrier_eV": 0.63, "hse06_band_gap_eV": 1.81, "interface_energy_J_per_m2": 0.58, "interface_energy_with_no_reservoir_J_per_m2": 0.75, "values_are": "means over the cells", "cells_without_a_result": 0, "barrier_standard_error_eV": 0.07, "barrier_standard_error_is": "from the 0.14 eV by which such a contact's cells usually scatter", "chemical_potentials_against_the_elements_eV": {"Ga": -0.44, "As": -0.44, "P": -0.59, "Mo": -0.09, "Ni": -0.02}, "cells": [{"contact_face": "(110)", "contact_strains_percent": [-2.0, -4.3], "area_angstrom2": 92.7, "formula": "As30Ga55Mo21Ni108P30", "electron_barrier_eV": 1.1, "hole_barrier_eV": 0.7, "interface_energy_J_per_m2": 0.41, "k_mesh": [4, 2, 1], "largest_force_eV_per_angstrom": 0.061, "relaxation_settled": true, "thickest_mixed_layer_angstrom": 1.8, "contact_atoms": 129, "contact_atoms_over_3.6_angstrom_from_the_semiconductors": 72, "structure_from_the_learned_potential": {"lattice_angstrom": [[-7.861, 0.0, 0.0], [-3.93, -11.792, 0.0], [-1.829, -0.775, 41.079]], "species": ["Mo", "Mo", "Mo", "Mo", "Mo", "Mo", "Mo", "Ni", "Ni", "Ni", "Ni", "Ni", "Ni", "Ni", "Ni", "Ni", "Ni", "Ni", "Ni", "Ni", "Ni", "Ni", "Ni", "Ni", "Ni", "Ni", "Ni", "Ni", "P", "P", "P", "P", "P", "P", "Ga", "Ni", "Ni", "Ga", "Ga", "Ga", "Ga", "Ga", "As", "As", "As", "As", "As", "As", "Ga", "Ga", "Ga", "Ga", "Ga", "Ga", "P", "P", "P", "P", "P", "P", "Ga", "Ga", "Ga", "Ga", "Ga", "Ga", "As", "As", "As", "As", "As", "As", "Ga", "Ga", "Ga", "Ga", "Ga", "Ga", "P", "P", "P", "P", "P", "P", "Ga", "Ga", "Ga", "Ga", "Ga", "Ga", "As", "As", "As", "As", "As", "As", "Ga", "Ga", "Ga", "Ga", "Ga", "Ga", "P", "P", "P", "P", "P", "P", "Ga", "Ga", "Ga", "Ga", "Ga", "Ga", "As", "As", "As", "As", "As", "As", "Ga", "Ga", "Ga", "Ga", "Ga", "Ga", "P", "P", "P", "P", "P", "P", "Ga", "Ga", "Ga", "Ga", "Ga", "Ga", "Ni", "As", "Ga", "Ni", "As", "As", "As", "As", "As", "Ni", "Ni", "Ni", "Ni", "Ni", "Ni", "Ni", "Ni", "Ni", "Ni", "Ni", "Ni", "Ni", "Ni", "Ni", "Ni", "Ni", "Ni", "Ni", "Ni", "Ni", "Ni", "Ni", "Ni", "Ni", "Ni", "Ni", "Mo", "Mo", "Mo", "Mo", "Mo", "Mo", "Mo", "Ni", "Ni", "Ni", "Ni", "Ni", "Ni", "Ni", "Ni", "Ni", "Ni", "Ni", "Ni", "Ni", "Ni", "Ni", "Ni", "Ni", "Ni", "Ni", "Ni", "Ni", "Ni", "Ni", "Ni", "Ni", "Ni", "Ni", "Ni", "Mo", "Mo", "Mo", "Mo", "Mo", "Mo", "Mo", "Ni", "Ni", "Ni", "Ni", "Ni", "Ni", "Ni", "Ni", "Ni", "Ni", "Ni", "Ni", "Ni", "Ni", "Ni", "Ni", "Ni", "Ni", "Ni", "Ni", "Ni", "Ni", "Ni", "Ni", "Ni", "Ni", "Ni", "Ni"], "cartesian_positions_angstrom": [[-7.616, -7.025, -15.946], [-3.703, -8.695, -15.942], [-3.7, -1.921, -15.903], [-7.626, -0.269, -15.902], [-3.662, -5.282, -15.883], [-7.605, -3.607, -15.884], [-7.622, -10.358, -15.816], [-6.016, -5.315, -15.084], [-9.98, -7.066, -15.094], [-9.973, -10.358, -15.058], [-2.092, -3.566, -15.051], [-6.064, -1.897, -15.038], [-2.122, -0.33, -15.01], [-6.063, -8.615, -15.014], [-8.44, -5.407, -14.314], [-4.566, -10.364, -14.243], [-4.467, -3.499, -14.146], [-4.307, -7.033, -14.06], [-8.288, -1.936, -14.02], [-4.403, -0.38, -13.954], [-8.387, -8.476, -13.829], [-6.628, -6.867, -13.261], [-2.872, -5.121, -13.241], [-6.797, -10.364, -13.218], [-6.841, -0.042, -13.191], [-6.84, -3.89, -13.198], [-10.831, -8.922, -13.14], [-2.732, -2.034, -13.12], [-9.124, -10.364, -13.016], [-5.12, -5.285, -13.007], [-9.089, -3.671, -12.906], [-5.362, -8.671, -12.857], [-9.849, -7.048, -12.868], [-1.368, -0.244, -12.851], [-5.606, -1.959, -12.604], [-8.464, -5.625, -11.942], [-4.691, -3.9, -11.406], [-3.676, -0.089, -11.379], [-7.562, -7.927, -11.344], [-3.857, -7.938, -11.055], [-7.651, -0.075, -10.999], [-7.109, -3.89, -10.825], [-3.998, -2.116, -9.942], [-4.038, -5.738, -9.95], [-7.794, -9.869, -9.838], [-7.909, -5.976, -9.67], [-3.866, -9.881, -9.618], [-7.855, -1.985, -9.57], [-2.106, -5.853, -8.368], [-2.082, -2.02, -8.34], [-5.841, -5.923, -8.315], [-5.903, -9.846, -8.281], [-9.725, -9.802, -8.277], [-5.82, -1.914, -8.261], [-9.832, -7.822, -6.979], [-1.996, -3.944, -6.962], [-5.893, -7.876, -6.954], [-5.879, -3.933, -6.97], [-9.79, -11.759, -6.932], [-5.923, -11.83, -6.979], [-7.861, -7.862, -5.61], [-7.861, -3.931, -5.61], [-3.93, -7.862, -5.61], [-3.93, -3.931, -5.61], [-7.861, -11.792, -5.61], [0.0, 0.0, -5.61], [-7.861, -5.896, -4.171], [-7.861, -1.965, -4.171], [-3.93, -5.896, -4.171], [-3.93, -1.965, -4.171], [-7.861, -9.827, -4.171], [-3.93, -9.827, -4.171], [-9.826, -5.896, -2.731], [-1.965, -1.965, -2.731], [-5.896, -5.896, -2.731], [-5.896, -1.965, -2.731], [-9.826, -9.827, -2.731], [-5.896, -9.827, -2.731], [-9.826, -7.862, -1.39], [-1.965, -3.931, -1.39], [-5.896, -7.862, -1.39], [-5.896, -3.931, -1.39], [-9.826, -11.792, -1.39], [-5.896, -11.792, -1.39], [-7.861, -7.862, -0.048], [-7.861, -3.931, -0.048], [-3.93, -7.862, -0.048], [-3.93, -3.931, -0.048], [-7.861, -11.792, -0.048], [0.0, 0.0, -0.048], [-7.861, -5.896, 1.39], [-7.861, -1.965, 1.39], [-3.93, -5.896, 1.39], [-3.93, -1.965, 1.39], [-7.861, -9.827, 1.39], [-3.93, -9.827, 1.39], [-9.826, -5.896, 2.83], [-1.965, -1.965, 2.83], [-5.896, -5.896, 2.83], [-5.896, -1.965, 2.83], [-9.826, -9.827, 2.83], [-5.896, -9.827, 2.83], [-9.826, -7.862, 4.172], [-1.965, -3.931, 4.172], [-5.896, -7.862, 4.172], [-5.896, -3.931, 4.172], [-9.826, -11.792, 4.172], [-5.896, -11.792, 4.172], [-7.861, -7.862, 5.513], [-7.861, -3.931, 5.513], [-3.93, -7.862, 5.513], [-3.93, -3.931, 5.513], [-7.861, -11.792, 5.513], [0.0, 0.0, 5.513], [-7.841, -5.893, 6.977], [-7.831, -1.956, 6.936], [-3.914, -5.893, 6.941], [-3.902, -1.955, 6.98], [-7.894, -9.84, 6.954], [-4.016, -9.844, 6.939], [-9.904, -9.78, 8.315], [-1.969, -5.923, 8.387], [-5.89, -1.885, 8.398], [-1.899, -1.991, 8.39], [-5.848, -5.867, 8.403], [-5.963, -9.914, 8.447], [-5.872, -7.883, 9.691], [-1.934, -3.978, 9.717], [-9.827, -11.667, 9.722], [-5.847, -3.839, 9.749], [-9.822, -7.864, 9.731], [-1.892, -0.158, 9.909], [-3.919, -8.392, 10.955], [-7.912, -10.905, 10.938], [-3.832, -3.239, 10.992], [-7.82, -8.38, 10.99], [-7.838, -4.031, 11.063], [-11.63, -11.406, 11.212], [-2.901, -1.05, 11.798], [-9.426, -6.09, 12.983], [-5.601, -11.116, 13.002], [-3.833, -9.56, 13.004], [-5.442, -1.041, 13.016], [-1.435, -2.61, 13.006], [-5.445, -4.439, 13.079], [-9.362, -9.444, 13.091], [-5.456, -7.779, 13.101], [-7.792, -4.416, 13.358], [-3.865, -2.741, 13.354], [-7.806, -7.733, 13.379], [-7.747, -0.909, 13.422], [-7.876, -11.159, 13.509], [-3.87, -6.095, 13.523], [-2.311, -4.365, 14.409], [-6.271, -2.711, 14.44], [-10.227, -7.8, 14.447], [-6.287, -9.432, 14.458], [-2.351, -1.046, 14.471], [-10.212, -11.103, 14.492], [-6.27, -6.087, 14.488], [-8.584, -6.085, 15.239], [-8.556, -2.695, 15.253], [-4.646, -11.101, 15.26], [-4.655, -1.052, 15.282], [-4.627, -4.377, 15.283], [-4.629, -7.8, 15.293], [-8.566, -9.436, 15.303], [-3.092, -6.075, 16.06], [-7.033, -1.016, 16.076], [-7.033, -11.138, 16.071], [-7.034, -4.397, 16.071], [-7.028, -7.756, 16.1], [-3.088, -2.716, 16.09], [-10.953, -9.456, 16.126], [-1.519, -4.396, 16.907], [-5.458, -2.715, 16.925], [-1.517, -1.014, 16.911], [-9.384, -7.753, 16.928], [-5.443, -6.079, 16.93], [-9.378, -11.142, 16.936], [-5.456, -9.46, 16.931], [-7.808, -2.712, 17.748], [-3.873, -1.032, 17.761], [-3.872, -11.138, 17.779], [-7.804, -6.075, 17.754], [-3.871, -4.394, 17.759], [-7.808, -9.448, 17.766], [-3.875, -7.76, 17.764], [-2.322, -2.712, 18.586], [-6.257, -1.032, 18.596], [-6.26, -11.138, 18.594], [-2.326, -6.074, 18.591], [-6.257, -4.396, 18.591], [-10.184, -9.447, 18.6], [-6.257, -7.76, 18.596], [-8.609, -4.394, 19.384], [-4.678, -2.714, 19.39], [-0.748, -1.032, 19.389], [-8.609, -7.761, 19.392], [-4.677, -6.077, 19.394], [-8.608, -11.137, 19.395], [-4.678, -9.448, 19.393], [-3.13, -4.392, 20.22], [-7.062, -2.714, 20.217], [-3.131, -1.034, 20.215], [-3.131, -7.764, 20.219], [-7.061, -6.079, 20.223], [-10.99, -11.137, 20.223], [-7.062, -9.447, 20.219], [-9.418, -6.078, 21.057], [-5.488, -4.395, 21.061], [-1.557, -2.714, 21.056], [-9.417, -9.453, 21.063], [-5.488, -7.763, 21.062], [-5.488, -1.03, 21.063], [-5.491, -11.138, 21.048], [-7.841, -4.395, 21.903], [-3.918, -2.709, 21.907], [-7.845, -1.027, 21.898], [-7.846, -7.765, 21.908], [-3.91, -6.076, 21.904], [-7.843, -11.14, 21.899], [-3.917, -9.457, 21.898], [-2.359, -4.392, 22.739], [-6.295, -2.705, 22.738], [-2.37, -1.029, 22.729], [-10.226, -7.77, 22.727], [-6.289, -6.076, 22.747], [-10.218, -11.143, 22.747], [-6.298, -9.455, 22.729], [-8.651, -6.076, 23.534], [-4.72, -4.394, 23.535], [-8.642, -2.707, 23.526], [-8.645, -9.473, 23.541], [-4.714, -7.762, 23.53], [-4.726, -1.012, 23.555], [-4.734, -11.15, 23.524], [-3.164, -6.075, 24.363], [-7.096, -4.388, 24.378], [-3.158, -2.71, 24.352], [-11.024, -9.485, 24.345], [-7.076, -7.76, 24.362], [-7.094, -1.012, 24.376], [-7.127, -11.147, 24.38]]}, "structure_relaxed_in_r2scan": {"lattice_angstrom": [[-7.861, 0.0, 0.0], [-3.93, -11.792, 0.0], [-1.872, -0.782, 41.12]], "species": ["Mo", "Mo", "Mo", "Mo", "Mo", "Mo", "Mo", "Ni", "Ni", "Ni", "Ni", "Ni", "Ni", "Ni", "Ni", "Ni", "Ni", "Ni", "Ni", "Ni", "Ni", "Ni", "Ni", "Ni", "Ni", "Ni", "Ni", "Ni", "P", "P", "P", "P", "P", "P", "Ga", "Ni", "Ni", "Ga", "Ga", "Ga", "Ga", "Ga", "As", "As", "As", "As", "As", "As", "Ga", "Ga", "Ga", "Ga", "Ga", "Ga", "P", "P", "P", "P", "P", "P", "Ga", "Ga", "Ga", "Ga", "Ga", "Ga", "As", "As", "As", "As", "As", "As", "Ga", "Ga", "Ga", "Ga", "Ga", "Ga", "P", "P", "P", "P", "P", "P", "Ga", "Ga", "Ga", "Ga", "Ga", "Ga", "As", "As", "As", "As", "As", "As", "Ga", "Ga", "Ga", "Ga", "Ga", "Ga", "P", "P", "P", "P", "P", "P", "Ga", "Ga", "Ga", "Ga", "Ga", "Ga", "As", "As", "As", "As", "As", "As", "Ga", "Ga", "Ga", "Ga", "Ga", "Ga", "P", "P", "P", "P", "P", "P", "Ga", "Ga", "Ga", "Ga", "Ga", "Ga", "Ni", "As", "Ga", "Ni", "As", "As", "As", "As", "As", "Ni", "Ni", "Ni", "Ni", "Ni", "Ni", "Ni", "Ni", "Ni", "Ni", "Ni", "Ni", "Ni", "Ni", "Ni", "Ni", "Ni", "Ni", "Ni", "Ni", "Ni", "Ni", "Ni", "Ni", "Ni", "Ni", "Ni", "Mo", "Mo", "Mo", "Mo", "Mo", "Mo", "Mo", "Ni", "Ni", "Ni", "Ni", "Ni", "Ni", "Ni", "Ni", "Ni", "Ni", "Ni", "Ni", "Ni", "Ni", "Ni", "Ni", "Ni", "Ni", "Ni", "Ni", "Ni", "Ni", "Ni", "Ni", "Ni", "Ni", "Ni", "Ni", "Mo", "Mo", "Mo", "Mo", "Mo", "Mo", "Mo", "Ni", "Ni", "Ni", "Ni", "Ni", "Ni", "Ni", "Ni", "Ni", "Ni", "Ni", "Ni", "Ni", "Ni", "Ni", "Ni", "Ni", "Ni", "Ni", "Ni", "Ni", "Ni", "Ni", "Ni", "Ni", "Ni", "Ni", "Ni"], "cartesian_positions_angstrom": [[-7.598, -7.019, -15.962], [-3.702, -8.687, -15.969], [-3.676, -1.907, -15.916], [-7.619, -0.269, -15.923], [-3.651, -5.259, -15.88], [-7.597, -3.603, -15.879], [-7.612, -10.353, -15.81], [-6.006, -5.3, -15.092], [-9.98, -7.064, -15.109], [-9.999, -10.351, -15.106], [-2.076, -3.559, -15.051], [-6.064, -1.876, -15.044], [-2.106, -0.33, -15.0], [-6.06, -8.613, -15.01], [-8.43, -5.448, -14.303], [-4.562, -10.36, -14.223], [-4.475, -3.401, -14.103], [-4.283, -7.029, -14.053], [-8.236, -1.898, -13.96], [-4.374, -0.458, -13.909], [-8.359, -8.38, -13.798], [-6.579, -6.834, -13.231], [-2.87, -5.09, -13.276], [-6.804, -10.354, -13.222], [-6.797, 0.025, -13.183], [-6.836, -3.897, -13.2], [-10.804, -8.925, -13.148], [-2.677, -2.048, -13.126], [-9.059, -10.337, -13.158], [-5.08, -5.243, -13.045], [-9.06, -3.675, -12.919], [-5.351, -8.671, -12.862], [-9.891, -7.018, -12.865], [-1.368, -0.23, -12.834], [-5.688, -1.943, -12.565], [-8.458, -5.643, -11.937], [-4.686, -3.898, -11.388], [-3.559, -0.157, -11.397], [-7.546, -7.873, -11.311], [-3.826, -7.947, -11.056], [-7.618, -0.087, -11.007], [-7.08, -3.906, -10.815], [-4.007, -2.115, -9.917], [-4.046, -5.748, -9.948], [-7.774, -9.876, -9.879], [-7.908, -5.958, -9.646], [-3.853, -9.89, -9.628], [-7.862, -1.998, -9.574], [-2.117, -5.856, -8.362], [-2.086, -2.03, -8.333], [-5.833, -5.93, -8.301], [-5.902, -9.852, -8.287], [-9.703, -9.803, -8.286], [-5.826, -1.915, -8.25], [-9.834, -7.826, -6.979], [-1.995, -3.948, -6.95], [-5.894, -7.884, -6.949], [-5.882, -3.936, -6.956], [-9.794, -11.756, -6.929], [-5.921, -11.834, -6.978], [-7.861, -7.862, -5.61], [-7.861, -3.931, -5.61], [-3.93, -7.862, -5.61], [-3.93, -3.931, -5.61], [-7.861, -11.792, -5.61], [0.0, 0.0, -5.61], [-7.861, -5.896, -4.171], [-7.861, -1.965, -4.171], [-3.93, -5.896, -4.171], [-3.93, -1.965, -4.171], [-7.861, -9.827, -4.171], [-3.93, -9.827, -4.171], [-9.826, -5.896, -2.731], [-1.965, -1.965, -2.731], [-5.896, -5.896, -2.731], [-5.896, -1.965, -2.731], [-9.826, -9.827, -2.731], [-5.896, -9.827, -2.731], [-9.826, -7.862, -1.39], [-1.965, -3.931, -1.39], [-5.896, -7.862, -1.39], [-5.896, -3.931, -1.39], [-9.826, -11.792, -1.39], [-5.896, -11.792, -1.39], [-7.861, -7.862, -0.048], [-7.861, -3.931, -0.048], [-3.93, -7.862, -0.048], [-3.93, -3.931, -0.048], [-7.861, -11.792, -0.048], [0.0, 0.0, -0.048], [-7.861, -5.896, 1.39], [-7.861, -1.965, 1.39], [-3.93, -5.896, 1.39], [-3.93, -1.965, 1.39], [-7.861, -9.827, 1.39], [-3.93, -9.827, 1.39], [-9.826, -5.896, 2.83], [-1.965, -1.965, 2.83], [-5.896, -5.896, 2.83], [-5.896, -1.965, 2.83], [-9.826, -9.827, 2.83], [-5.896, -9.827, 2.83], [-9.826, -7.862, 4.172], [-1.965, -3.931, 4.172], [-5.896, -7.862, 4.172], [-5.896, -3.931, 4.172], [-9.826, -11.792, 4.172], [-5.896, -11.792, 4.172], [-7.861, -7.862, 5.513], [-7.861, -3.931, 5.513], [-3.93, -7.862, 5.513], [-3.93, -3.931, 5.513], [-7.861, -11.792, 5.513], [0.0, 0.0, 5.513], [-7.843, -5.892, 6.968], [-7.836, -1.957, 6.927], [-3.92, -5.89, 6.938], [-3.91, -1.954, 6.973], [-7.883, -9.835, 6.949], [-4.006, -9.841, 6.937], [-9.892, -9.783, 8.32], [-1.972, -5.92, 8.378], [-5.902, -1.876, 8.39], [-1.904, -1.985, 8.385], [-5.856, -5.851, 8.4], [-5.95, -9.917, 8.448], [-5.87, -7.862, 9.675], [-1.957, -3.972, 9.706], [-9.818, -11.675, 9.722], [-5.858, -3.825, 9.735], [-9.817, -7.858, 9.721], [-1.886, -0.16, 9.898], [-3.924, -8.363, 10.942], [-7.906, -10.883, 10.943], [-3.854, -3.228, 10.983], [-7.816, -8.387, 10.962], [-7.856, -4.032, 11.048], [-11.655, -11.396, 11.179], [-2.934, -1.04, 11.788], [-9.39, -6.098, 12.985], [-5.6, -11.115, 13.019], [-3.815, -9.6, 12.935], [-5.413, -1.062, 13.028], [-1.421, -2.611, 13.025], [-5.419, -4.45, 13.081], [-9.358, -9.45, 13.111], [-5.432, -7.806, 13.113], [-7.755, -4.423, 13.337], [-3.827, -2.756, 13.343], [-7.781, -7.753, 13.362], [-7.726, -0.898, 13.375], [-7.876, -11.162, 13.532], [-3.839, -6.11, 13.505], [-2.272, -4.377, 14.413], [-6.243, -2.718, 14.444], [-10.198, -7.799, 14.462], [-6.264, -9.437, 14.485], [-2.321, -1.046, 14.475], [-10.191, -11.117, 14.509], [-6.234, -6.098, 14.496], [-8.562, -6.092, 15.25], [-8.532, -2.703, 15.271], [-4.619, -11.111, 15.279], [-4.633, -1.056, 15.298], [-4.606, -4.383, 15.292], [-4.61, -7.798, 15.308], [-8.552, -9.433, 15.326], [-3.072, -6.076, 16.058], [-7.014, -1.028, 16.079], [-7.013, -11.139, 16.072], [-7.015, -4.407, 16.071], [-7.009, -7.754, 16.109], [-3.068, -2.72, 16.082], [-10.937, -9.454, 16.135], [-1.507, -4.397, 16.923], [-5.445, -2.718, 16.944], [-1.505, -1.018, 16.931], [-9.372, -7.754, 16.954], [-5.432, -6.076, 16.95], [-9.368, -11.141, 16.951], [-5.444, -9.463, 16.954], [-7.804, -2.718, 17.757], [-3.869, -1.035, 17.761], [-3.869, -11.139, 17.783], [-7.802, -6.075, 17.763], [-3.867, -4.396, 17.768], [-7.804, -9.452, 17.778], [-3.872, -7.758, 17.769], [-2.319, -2.714, 18.592], [-6.254, -1.035, 18.604], [-6.258, -11.141, 18.603], [-2.324, -6.074, 18.605], [-6.254, -4.4, 18.603], [-10.182, -9.449, 18.612], [-6.254, -7.761, 18.606], [-8.607, -4.396, 19.411], [-4.674, -2.713, 19.413], [-0.744, -1.032, 19.414], [-8.605, -7.761, 19.419], [-4.673, -6.077, 19.423], [-8.606, -11.142, 19.419], [-4.677, -9.446, 19.417], [-3.13, -4.392, 20.25], [-7.062, -2.716, 20.246], [-3.132, -1.034, 20.24], [-3.132, -7.765, 20.253], [-7.063, -6.078, 20.254], [-10.99, -11.136, 20.252], [-7.063, -9.45, 20.246], [-9.426, -6.079, 21.084], [-5.495, -4.396, 21.088], [-1.565, -2.714, 21.081], [-9.424, -9.455, 21.088], [-5.5, -7.763, 21.086], [-5.496, -1.03, 21.087], [-5.495, -11.141, 21.072], [-7.862, -4.397, 21.928], [-3.939, -2.71, 21.928], [-7.862, -1.03, 21.923], [-7.865, -7.763, 21.936], [-3.93, -6.078, 21.931], [-7.86, -11.141, 21.917], [-3.938, -9.453, 21.928], [-2.382, -4.391, 22.762], [-6.317, -2.71, 22.762], [-2.395, -1.035, 22.75], [-10.246, -7.774, 22.756], [-6.312, -6.07, 22.774], [-10.238, -11.141, 22.767], [-6.322, -9.455, 22.752], [-8.677, -6.073, 23.584], [-4.742, -4.391, 23.583], [-8.668, -2.713, 23.568], [-8.665, -9.476, 23.587], [-4.742, -7.754, 23.573], [-4.755, -1.014, 23.595], [-4.766, -11.155, 23.558], [-3.186, -6.074, 24.412], [-7.117, -4.38, 24.441], [-3.186, -2.712, 24.397], [-11.055, -9.489, 24.392], [-7.101, -7.748, 24.422], [-7.119, -1.011, 24.423], [-7.158, -11.154, 24.435]]}}, {"contact_face": "(001)", "contact_strains_percent": [-2.0, -2.0], "area_angstrom2": 61.8, "formula": "As16Ga36Mo13Ni63P20", "electron_barrier_eV": 1.15, "hole_barrier_eV": 0.66, "interface_energy_J_per_m2": 0.74, "k_mesh": [4, 4, 1], "largest_force_eV_per_angstrom": 0.045, "relaxation_settled": true, "thickest_mixed_layer_angstrom": 2.5, "contact_atoms": 76, "contact_atoms_over_3.6_angstrom_from_the_semiconductors": 36, "structure_from_the_learned_potential": {"lattice_angstrom": [[7.861, 0.0, 0.0], [0.0, 7.861, 0.0], [2.291, -1.902, 37.792]], "species": ["Ni", "Mo", "Mo", "Ni", "Ni", "Ni", "Ni", "Ni", "Ni", "Ni", "P", "P", "P", "Ni", "Mo", "P", "Ni", "Ni", "Ni", "Ni", "Ni", "Ni", "Ni", "Ga", "Ni", "Ga", "Ga", "Ga", "As", "As", "As", "As", "Ga", "Ga", "Ga", "Ga", "P", "P", "P", "P", "Ga", "Ga", "Ga", "Ga", "As", "As", "As", "As", "Ga", "Ga", "Ga", "Ga", "P", "P", "P", "P", "Ga", "Ga", "Ga", "Ga", "As", "As", "As", "As", "Ga", "Ga", "Ga", "Ga", "P", "P", "P", "P", "Ga", "Ga", "Ga", "Ga", "As", "As", "As", "As", "Ga", "Ga", "Ga", "Ga", "P", "P", "P", "P", "Ni", "Ga", "Ga", "Ni", "Ni", "Ni", "Ni", "Ni", "Ga", "Ga", "Ni", "Ni", "Ni", "Ni", "Mo", "Ni", "Ni", "Mo", "Ni", "Ni", "Mo", "Mo", "Ni", "Ni", "Ni", "Ni", "Ni", "Ni", "Ni", "Ni", "Mo", "Mo", "Ni", "Ni", "Ni", "Ni", "Ni", "Ni", "Ni", "Ni", "Mo", "Mo", "Ni", "Ni", "Ni", "Ni", "Ni", "Ni", "Ni", "Ni", "Mo", "Mo", "Ni", "Ni", "Ni", "Ni", "Ni", "Ni", "Ni", "Ni"], "cartesian_positions_angstrom": [[1.13, 6.185, -15.519], [2.084, 3.874, -15.514], [5.909, 7.769, -15.471], [5.089, 2.354, -15.453], [4.389, 4.676, -15.429], [7.548, 3.094, -15.382], [6.753, 5.38, -15.407], [2.795, 1.485, -15.327], [0.43, 0.713, -15.233], [3.463, 6.94, -15.186], [6.53, 1.65, -13.952], [5.225, 6.154, -13.836], [2.055, 6.123, -13.607], [7.678, 6.652, -13.47], [5.974, 3.905, -13.433], [2.043, 2.496, -13.428], [0.733, 4.323, -13.406], [3.333, 4.386, -13.202], [4.143, 1.974, -13.117], [1.909, 0.352, -13.048], [5.775, 0.115, -12.695], [0.104, 2.09, -12.384], [5.204, 5.772, -11.705], [3.718, 7.846, -11.474], [1.754, 6.144, -11.49], [7.825, 7.814, -11.322], [7.407, 4.198, -11.25], [4.424, 3.573, -11.206], [3.798, 5.749, -9.833], [-0.007, 2.053, -9.861], [3.946, 1.761, -9.72], [7.848, 5.973, -9.659], [1.943, 2.004, -8.378], [5.927, 1.927, -8.337], [5.77, 5.922, -8.287], [1.936, 5.89, -8.207], [5.896, 0.005, -6.944], [5.89, 3.914, -6.989], [1.967, 7.904, -6.969], [1.967, 3.904, -6.945], [0.0, 0.0, -5.61], [7.861, 3.931, -5.61], [3.93, 7.862, -5.61], [3.93, 3.931, -5.61], [0.0, 1.965, -4.171], [0.0, 5.896, -4.171], [3.93, 1.965, -4.171], [3.93, 5.896, -4.171], [5.896, 1.965, -2.731], [5.896, 5.896, -2.731], [1.965, 1.965, -2.731], [1.965, 5.896, -2.731], [5.896, 0.0, -1.39], [5.896, 3.931, -1.39], [1.965, 7.862, -1.39], [1.965, 3.931, -1.39], [0.0, 0.0, -0.048], [7.861, 3.931, -0.048], [3.93, 7.862, -0.048], [3.93, 3.931, -0.048], [0.0, 1.965, 1.39], [0.0, 5.896, 1.39], [3.93, 1.965, 1.39], [3.93, 5.896, 1.39], [5.896, 1.965, 2.83], [5.896, 5.896, 2.83], [1.965, 1.965, 2.83], [1.965, 5.896, 2.83], [5.896, 0.0, 4.172], [5.896, 3.931, 4.172], [1.965, 7.862, 4.172], [1.965, 3.931, 4.172], [0.0, 0.0, 5.513], [7.861, 3.931, 5.513], [3.93, 7.862, 5.513], [3.93, 3.931, 5.513], [0.01, 1.987, 6.991], [-0.0, 5.868, 6.946], [3.936, 1.962, 6.919], [3.92, 5.907, 6.955], [5.861, 2.057, 8.393], [5.903, 5.82, 8.38], [1.948, 5.852, 8.402], [2.021, 1.939, 8.404], [6.056, 0.019, 9.541], [2.123, 3.895, 9.725], [1.985, 7.818, 9.767], [5.494, 3.946, 9.862], [3.682, 4.226, 11.204], [7.601, 0.548, 11.257], [4.84, 7.328, 11.407], [2.573, 6.6, 11.52], [2.041, 1.262, 11.526], [6.637, 2.822, 11.543], [1.168, 3.644, 11.606], [5.939, 5.123, 11.63], [0.315, 5.801, 11.761], [4.313, 2.047, 11.799], [5.925, 1.156, 13.315], [1.133, 7.512, 13.323], [6.595, 6.728, 13.334], [3.5, 0.344, 13.33], [0.382, 2.01, 13.403], [1.958, 5.095, 13.399], [2.713, 2.791, 13.391], [4.252, 5.813, 13.417], [5.124, 3.563, 13.431], [7.417, 4.297, 13.449], [4.3, 1.937, 15.157], [0.36, 5.919, 15.165], [2.706, 6.701, 15.163], [6.644, 2.754, 15.201], [3.495, 4.3, 15.199], [7.42, 0.388, 15.15], [5.875, 5.102, 15.198], [1.946, 1.159, 15.156], [5.086, 7.467, 15.141], [1.159, 3.547, 15.195], [4.29, 5.9, 16.981], [0.364, 1.955, 16.982], [2.719, 2.747, 16.973], [6.643, 6.697, 16.97], [3.498, 0.379, 16.971], [7.427, 4.325, 16.984], [5.87, 1.157, 16.973], [1.936, 5.106, 16.976], [5.085, 3.536, 16.984], [1.158, 7.477, 16.974], [4.293, 1.961, 18.767], [0.353, 5.899, 18.774], [2.715, 6.688, 18.788], [6.645, 2.755, 18.768], [3.494, 4.323, 18.777], [7.428, 0.37, 18.781], [5.862, 5.111, 18.776], [1.951, 1.152, 18.775], [5.084, 7.473, 18.782], [1.164, 3.54, 18.765], [4.274, 5.908, 20.597], [0.382, 1.959, 20.54], [2.721, 2.74, 20.554], [6.61, 6.672, 20.629], [3.501, 0.37, 20.623], [7.408, 4.308, 20.554], [5.882, 1.153, 20.559], [1.915, 5.096, 20.58], [5.107, 3.57, 20.56], [1.178, 7.473, 20.593]]}, "structure_relaxed_in_r2scan": {"lattice_angstrom": [[7.861, 0.0, 0.0], [0.0, 7.861, 0.0], [2.288, -1.937, 37.85]], "species": ["Ni", "Mo", "Mo", "Ni", "Ni", "Ni", "Ni", "Ni", "Ni", "Ni", "P", "P", "P", "Ni", "Mo", "P", "Ni", "Ni", "Ni", "Ni", "Ni", "Ni", "Ni", "Ga", "Ni", "Ga", "Ga", "Ga", "As", "As", "As", "As", "Ga", "Ga", "Ga", "Ga", "P", "P", "P", "P", "Ga", "Ga", "Ga", "Ga", "As", "As", "As", "As", "Ga", "Ga", "Ga", "Ga", "P", "P", "P", "P", "Ga", "Ga", "Ga", "Ga", "As", "As", "As", "As", "Ga", "Ga", "Ga", "Ga", "P", "P", "P", "P", "Ga", "Ga", "Ga", "Ga", "As", "As", "As", "As", "Ga", "Ga", "Ga", "Ga", "P", "P", "P", "P", "Ni", "Ga", "Ga", "Ni", "Ni", "Ni", "Ni", "Ni", "Ga", "Ga", "Ni", "Ni", "Ni", "Ni", "Mo", "Ni", "Ni", "Mo", "Ni", "Ni", "Mo", "Mo", "Ni", "Ni", "Ni", "Ni", "Ni", "Ni", "Ni", "Ni", "Mo", "Mo", "Ni", "Ni", "Ni", "Ni", "Ni", "Ni", "Ni", "Ni", "Mo", "Mo", "Ni", "Ni", "Ni", "Ni", "Ni", "Ni", "Ni", "Ni", "Mo", "Mo", "Ni", "Ni", "Ni", "Ni", "Ni", "Ni", "Ni", "Ni"], "cartesian_positions_angstrom": [[1.156, 6.241, -15.577], [2.072, 3.928, -15.529], [5.915, 7.8, -15.514], [5.116, 2.385, -15.49], [4.395, 4.709, -15.433], [7.538, 3.126, -15.423], [6.757, 5.408, -15.436], [2.78, 1.517, -15.368], [0.414, 0.763, -15.3], [3.468, 6.962, -15.199], [6.569, 1.678, -13.995], [5.293, 6.19, -13.873], [2.067, 6.081, -13.643], [7.742, 6.733, -13.586], [5.949, 3.905, -13.416], [2.0, 2.505, -13.468], [0.665, 4.327, -13.427], [3.286, 4.322, -13.222], [4.133, 1.963, -13.238], [1.921, 0.356, -13.154], [5.881, 0.129, -12.707], [0.091, 2.058, -12.39], [4.824, 5.841, -11.824], [3.802, 8.044, -11.509], [2.181, 6.268, -11.504], [7.968, 7.769, -11.345], [7.36, 4.114, -11.23], [4.442, 3.547, -11.234], [3.842, 5.715, -9.75], [0.012, 2.004, -9.849], [3.929, 1.812, -9.673], [7.851, 5.938, -9.726], [1.926, 1.997, -8.334], [5.94, 1.922, -8.33], [5.836, 5.932, -8.296], [1.911, 5.866, -8.245], [5.902, 0.004, -6.935], [5.898, 3.92, -6.985], [1.962, 7.877, -6.971], [1.959, 3.91, -6.929], [0.0, 0.0, -5.61], [7.861, 3.931, -5.61], [3.93, 7.862, -5.61], [3.93, 3.931, -5.61], [0.0, 1.965, -4.171], [0.0, 5.896, -4.171], [3.93, 1.965, -4.171], [3.93, 5.896, -4.171], [5.896, 1.965, -2.731], [5.896, 5.896, -2.731], [1.965, 1.965, -2.731], [1.965, 5.896, -2.731], [5.896, 0.0, -1.39], [5.896, 3.931, -1.39], [1.965, 7.862, -1.39], [1.965, 3.931, -1.39], [0.0, 0.0, -0.048], [7.861, 3.931, -0.048], [3.93, 7.862, -0.048], [3.93, 3.931, -0.048], [0.0, 1.965, 1.39], [0.0, 5.896, 1.39], [3.93, 1.965, 1.39], [3.93, 5.896, 1.39], [5.896, 1.965, 2.83], [5.896, 5.896, 2.83], [1.965, 1.965, 2.83], [1.965, 5.896, 2.83], [5.896, 0.0, 4.172], [5.896, 3.931, 4.172], [1.965, 7.862, 4.172], [1.965, 3.931, 4.172], [0.0, 0.0, 5.513], [7.861, 3.931, 5.513], [3.93, 7.862, 5.513], [3.93, 3.931, 5.513], [0.011, 1.985, 6.99], [-0.001, 5.872, 6.946], [3.948, 1.962, 6.931], [3.919, 5.908, 6.95], [5.876, 2.051, 8.419], [5.895, 5.816, 8.38], [1.954, 5.848, 8.409], [2.02, 1.925, 8.409], [6.053, 0.008, 9.571], [2.123, 3.883, 9.706], [1.978, 7.816, 9.795], [5.493, 3.96, 9.88], [3.677, 4.218, 11.179], [7.603, 0.569, 11.272], [4.807, 7.318, 11.416], [2.546, 6.557, 11.512], [2.036, 1.288, 11.532], [6.676, 2.832, 11.532], [1.159, 3.669, 11.591], [5.906, 5.111, 11.672], [0.293, 5.804, 11.769], [4.322, 2.048, 11.805], [5.945, 1.158, 13.31], [1.135, 7.493, 13.325], [6.585, 6.722, 13.338], [3.488, 0.36, 13.33], [0.396, 1.999, 13.434], [1.957, 5.096, 13.413], [2.711, 2.812, 13.39], [4.243, 5.821, 13.448], [5.14, 3.551, 13.436], [7.424, 4.29, 13.463], [4.306, 1.943, 15.155], [0.351, 5.916, 15.172], [2.708, 6.707, 15.169], [6.65, 2.75, 15.204], [3.492, 4.305, 15.206], [7.42, 0.391, 15.155], [5.867, 5.098, 15.198], [1.948, 1.152, 15.164], [5.085, 7.463, 15.141], [1.163, 3.535, 15.206], [4.291, 5.904, 16.99], [0.364, 1.952, 16.989], [2.73, 2.745, 16.984], [6.65, 6.693, 16.983], [3.507, 0.385, 16.976], [7.427, 4.326, 16.993], [5.869, 1.16, 16.981], [1.928, 5.111, 16.985], [5.084, 3.526, 16.995], [1.159, 7.472, 16.983], [4.298, 1.96, 18.788], [0.353, 5.895, 18.788], [2.723, 6.689, 18.798], [6.657, 2.747, 18.782], [3.494, 4.331, 18.788], [7.435, 0.372, 18.803], [5.857, 5.111, 18.791], [1.952, 1.154, 18.784], [5.089, 7.473, 18.796], [1.164, 3.531, 18.776], [4.283, 5.911, 20.593], [0.383, 1.963, 20.549], [2.731, 2.741, 20.565], [6.614, 6.669, 20.663], [3.508, 0.379, 20.655], [7.409, 4.314, 20.57], [5.875, 1.155, 20.594], [1.91, 5.088, 20.596], [5.115, 3.558, 20.583], [1.176, 7.466, 20.6]]}}, {"contact_face": "(100)", "contact_strains_percent": [5.2, -2.0], "area_angstrom2": 61.8, "formula": "As20Ga36Mo12Ni60P20", "electron_barrier_eV": 1.27, "hole_barrier_eV": 0.54, "interface_energy_J_per_m2": 0.58, "k_mesh": [6, 2, 1], "largest_force_eV_per_angstrom": 0.045, "relaxation_settled": true, "thickest_mixed_layer_angstrom": 1.8, "contact_atoms": 72, "contact_atoms_over_3.6_angstrom_from_the_semiconductors": 39, "structure_from_the_learned_potential": {"lattice_angstrom": [[3.93, 3.931, 0.0], [-7.861, 7.861, 0.0], [2.263, 1.439, 39.1]], "species": ["Ni", "Ni", "Ni", "Mo", "Mo", "Mo", "Ni", "Ni", "Ni", "Ni", "Ni", "Ni", "Ni", "Ni", "Ni", "P", "P", "Ni", "Ni", "Ni", "P", "P", "Ga", "Ga", "Ga", "Ga", "As", "As", "As", "As", "Ga", "Ga", "Ga", "Ga", "P", "P", "P", "P", "Ga", "Ga", "Ga", "Ga", "As", "As", "As", "As", "Ga", "Ga", "Ga", "Ga", "P", "P", "P", "P", "Ga", "Ga", "Ga", "Ga", "As", "As", "As", "As", "Ga", "Ga", "Ga", "Ga", "P", "P", "P", "P", "Ga", "Ga", "Ga", "Ga", "As", "As", "As", "As", "Ga", "Ga", "Ga", "Ga", "P", "P", "P", "P", "Ga", "Ga", "Ni", "Ga", "As", "Ga", "As", "As", "As", "Ni", "Ni", "Ni", "Ni", "Ni", "Ni", "Ni", "Ni", "Ni", "Ni", "Ni", "Mo", "Mo", "Mo", "Ni", "Ni", "Ni", "Ni", "Ni", "Ni", "Ni", "Ni", "Ni", "Ni", "Ni", "Ni", "Mo", "Mo", "Mo", "Ni", "Ni", "Ni", "Ni", "Ni", "Ni", "Ni", "Ni", "Ni", "Ni", "Ni", "Ni", "Mo", "Mo", "Mo", "Ni", "Ni", "Ni", "Ni", "Ni", "Ni", "Ni", "Ni", "Ni"], "cartesian_positions_angstrom": [[-2.412, 8.36, -15.869], [2.821, 3.152, -15.871], [0.222, 5.829, -15.819], [-6.468, 6.937, -15.351], [-1.231, 1.731, -15.339], [-3.882, 4.338, -15.321], [-1.307, 4.252, -14.93], [1.204, 1.514, -14.862], [-4.041, 6.814, -14.805], [-4.086, 9.312, -14.258], [1.101, 4.101, -14.228], [-1.267, 6.654, -13.769], [-1.67, 9.18, -13.583], [3.558, 3.83, -13.49], [-2.707, 2.874, -13.46], [2.07, 2.243, -13.054], [-3.168, 7.675, -13.03], [-5.688, 7.836, -13.017], [-3.224, 5.341, -13.029], [-0.233, 2.47, -12.961], [-1.218, 4.527, -12.826], [2.034, 5.032, -12.449], [-0.149, 7.632, -11.555], [-7.276, 7.731, -11.259], [0.353, 4.028, -10.995], [-4.41, 7.774, -10.972], [-3.99, 5.694, -9.824], [0.086, 1.901, -9.794], [-3.934, 9.815, -9.727], [-0.052, 6.002, -9.698], [-1.925, 2.018, -8.345], [-2.055, 5.884, -8.318], [-1.97, 9.755, -8.299], [-5.88, 9.862, -8.263], [-1.985, 7.826, -6.94], [-5.888, 7.843, -6.973], [1.967, 3.977, -6.963], [-1.954, 3.937, -6.957], [-3.93, 3.931, -5.61], [-3.93, 7.862, -5.61], [0.0, 0.0, -5.61], [0.0, 3.931, -5.61], [-3.93, 5.896, -4.171], [-3.93, 9.827, -4.171], [0.0, 1.965, -4.171], [0.0, 5.896, -4.171], [-1.965, 9.827, -2.731], [-5.896, 9.827, -2.731], [1.965, 5.896, -2.731], [-1.965, 5.896, -2.731], [-1.965, 7.862, -1.39], [-5.896, 7.862, -1.39], [1.965, 3.931, -1.39], [-1.965, 3.931, -1.39], [-3.93, 3.931, -0.048], [-3.93, 7.862, -0.048], [0.0, 0.0, -0.048], [0.0, 3.931, -0.048], [-3.93, 5.896, 1.39], [-3.93, 9.827, 1.39], [0.0, 1.965, 1.39], [0.0, 5.896, 1.39], [-1.965, 9.827, 2.83], [-5.896, 9.827, 2.83], [1.965, 5.896, 2.83], [-1.965, 5.896, 2.83], [-1.965, 7.862, 4.172], [-5.896, 7.862, 4.172], [1.965, 3.931, 4.172], [-1.965, 3.931, 4.172], [-3.93, 3.931, 5.513], [-3.93, 7.862, 5.513], [0.0, 0.0, 5.513], [0.0, 3.931, 5.513], [-3.943, 5.892, 6.963], [-3.929, 9.814, 6.951], [0.014, 1.988, 6.919], [-0.005, 5.884, 6.971], [1.957, 2.011, 8.366], [-1.919, 2.037, 8.365], [-1.984, 9.769, 8.41], [-1.99, 5.818, 8.422], [2.068, 4.009, 9.663], [-6.041, 7.896, 9.702], [-1.804, 7.778, 9.76], [-2.09, 3.867, 9.881], [-3.938, 7.643, 10.649], [0.06, 4.517, 10.843], [-0.074, 7.363, 11.207], [-0.045, 0.184, 11.307], [-4.292, 5.628, 12.112], [-2.351, 2.354, 12.564], [1.036, 3.077, 12.87], [-1.464, 5.869, 12.891], [-4.194, 8.568, 12.921], [-1.776, 8.205, 13.208], [-4.414, 10.843, 13.264], [-0.465, 1.482, 13.567], [-5.812, 6.814, 13.665], [-3.15, 4.28, 13.654], [-0.672, 4.053, 14.234], [-3.36, 6.691, 14.272], [-5.951, 9.244, 14.343], [1.796, 3.985, 14.869], [-0.758, 6.575, 14.923], [-3.402, 9.197, 14.954], [-2.239, 2.487, 15.397], [-4.874, 5.122, 15.445], [-7.509, 7.73, 15.455], [0.236, 2.381, 15.92], [-2.366, 4.993, 15.934], [-5.002, 7.606, 15.975], [0.119, 4.868, 16.518], [-2.506, 7.468, 16.531], [-5.149, 10.101, 16.544], [2.593, 4.734, 17.088], [-0.004, 7.354, 17.099], [-2.635, 9.967, 17.118], [-1.475, 3.272, 17.605], [-4.084, 5.891, 17.64], [-6.722, 8.525, 17.647], [-1.59, 5.767, 18.194], [-4.219, 8.388, 18.202], [1.01, 3.156, 18.194], [0.904, 5.656, 18.772], [-1.713, 8.264, 18.76], [-4.345, 10.895, 18.76], [-3.163, 4.197, 19.31], [-5.788, 6.818, 19.308], [-0.558, 1.586, 19.312], [-0.688, 4.066, 19.871], [-3.292, 6.686, 19.881], [-5.925, 9.313, 19.873], [-0.815, 6.547, 20.431], [-3.442, 9.164, 20.418], [1.791, 3.931, 20.415], [-4.867, 5.112, 20.981], [-7.493, 7.738, 20.978], [-2.251, 2.507, 21.012], [-2.376, 4.992, 21.565], [-4.996, 7.609, 21.547], [0.242, 2.381, 21.568], [-2.517, 7.462, 22.092], [-5.156, 10.082, 22.066], [0.093, 4.85, 22.077], [-0.037, 7.356, 22.682], [-2.648, 9.952, 22.624], [2.603, 4.703, 22.626]]}, "structure_relaxed_in_r2scan": {"lattice_angstrom": [[3.93, 3.931, 0.0], [-7.861, 7.861, 0.0], [2.256, 1.435, 39.094]], "species": ["Ni", "Ni", "Ni", "Mo", "Mo", "Mo", "Ni", "Ni", "Ni", "Ni", "Ni", "Ni", "Ni", "Ni", "Ni", "P", "P", "Ni", "Ni", "Ni", "P", "P", "Ga", "Ga", "Ga", "Ga", "As", "As", "As", "As", "Ga", "Ga", "Ga", "Ga", "P", "P", "P", "P", "Ga", "Ga", "Ga", "Ga", "As", "As", "As", "As", "Ga", "Ga", "Ga", "Ga", "P", "P", "P", "P", "Ga", "Ga", "Ga", "Ga", "As", "As", "As", "As", "Ga", "Ga", "Ga", "Ga", "P", "P", "P", "P", "Ga", "Ga", "Ga", "Ga", "As", "As", "As", "As", "Ga", "Ga", "Ga", "Ga", "P", "P", "P", "P", "Ga", "Ga", "Ni", "Ga", "As", "Ga", "As", "As", "As", "Ni", "Ni", "Ni", "Ni", "Ni", "Ni", "Ni", "Ni", "Ni", "Ni", "Ni", "Mo", "Mo", "Mo", "Ni", "Ni", "Ni", "Ni", "Ni", "Ni", "Ni", "Ni", "Ni", "Ni", "Ni", "Ni", "Mo", "Mo", "Mo", "Ni", "Ni", "Ni", "Ni", "Ni", "Ni", "Ni", "Ni", "Ni", "Ni", "Ni", "Ni", "Mo", "Mo", "Mo", "Ni", "Ni", "Ni", "Ni", "Ni", "Ni", "Ni", "Ni", "Ni"], "cartesian_positions_angstrom": [[-2.413, 8.343, -15.848], [2.806, 3.14, -15.862], [0.232, 5.829, -15.813], [-6.464, 6.934, -15.329], [-1.216, 1.722, -15.337], [-3.88, 4.339, -15.316], [-1.324, 4.258, -14.935], [1.205, 1.504, -14.861], [-4.057, 6.8, -14.795], [-4.085, 9.289, -14.273], [1.068, 4.109, -14.221], [-1.231, 6.646, -13.75], [-1.658, 9.167, -13.584], [3.551, 3.813, -13.497], [-2.686, 2.85, -13.472], [2.076, 2.238, -13.06], [-3.156, 7.663, -13.017], [-5.712, 7.845, -13.006], [-3.181, 5.315, -13.084], [-0.238, 2.423, -12.952], [-1.187, 4.482, -12.834], [2.026, 4.996, -12.446], [-0.176, 7.661, -11.584], [-7.294, 7.767, -11.244], [0.341, 4.039, -10.971], [-4.386, 7.801, -10.978], [-3.993, 5.707, -9.828], [0.086, 1.914, -9.767], [-3.934, 9.832, -9.716], [-0.051, 6.03, -9.694], [-1.932, 2.023, -8.326], [-2.053, 5.891, -8.314], [-1.967, 9.76, -8.292], [-5.874, 9.859, -8.244], [-1.986, 7.831, -6.936], [-5.884, 7.842, -6.962], [1.965, 3.979, -6.955], [-1.956, 3.948, -6.953], [-3.93, 3.931, -5.61], [-3.93, 7.862, -5.61], [0.0, 0.0, -5.61], [0.0, 3.931, -5.61], [-3.93, 5.896, -4.171], [-3.93, 9.827, -4.171], [0.0, 1.965, -4.171], [0.0, 5.896, -4.171], [-1.965, 9.827, -2.731], [-5.896, 9.827, -2.731], [1.965, 5.896, -2.731], [-1.965, 5.896, -2.731], [-1.965, 7.862, -1.39], [-5.896, 7.862, -1.39], [1.965, 3.931, -1.39], [-1.965, 3.931, -1.39], [-3.93, 3.931, -0.048], [-3.93, 7.862, -0.048], [0.0, 0.0, -0.048], [0.0, 3.931, -0.048], [-3.93, 5.896, 1.39], [-3.93, 9.827, 1.39], [0.0, 1.965, 1.39], [0.0, 5.896, 1.39], [-1.965, 9.827, 2.83], [-5.896, 9.827, 2.83], [1.965, 5.896, 2.83], [-1.965, 5.896, 2.83], [-1.965, 7.862, 4.172], [-5.896, 7.862, 4.172], [1.965, 3.931, 4.172], [-1.965, 3.931, 4.172], [-3.93, 3.931, 5.513], [-3.93, 7.862, 5.513], [0.0, 0.0, 5.513], [0.0, 3.931, 5.513], [-3.941, 5.897, 6.963], [-3.93, 9.813, 6.949], [0.02, 1.99, 6.92], [0.004, 5.887, 6.972], [1.962, 2.013, 8.368], [-1.908, 2.058, 8.372], [-1.986, 9.778, 8.407], [-1.986, 5.813, 8.423], [2.073, 4.017, 9.65], [-6.033, 7.903, 9.706], [-1.8, 7.784, 9.74], [-2.072, 3.883, 9.896], [-3.927, 7.639, 10.662], [0.089, 4.581, 10.837], [-0.062, 7.308, 11.181], [-0.043, 0.212, 11.303], [-4.262, 5.591, 12.074], [-2.403, 2.286, 12.602], [1.017, 3.083, 12.872], [-1.5, 5.867, 12.893], [-4.181, 8.565, 12.938], [-1.774, 8.202, 13.181], [-4.437, 10.838, 13.239], [-0.462, 1.479, 13.58], [-5.808, 6.804, 13.669], [-3.156, 4.275, 13.667], [-0.684, 4.046, 14.223], [-3.377, 6.706, 14.268], [-5.953, 9.241, 14.339], [1.802, 3.993, 14.868], [-0.759, 6.574, 14.914], [-3.384, 9.227, 14.959], [-2.241, 2.486, 15.407], [-4.875, 5.116, 15.44], [-7.519, 7.73, 15.443], [0.234, 2.385, 15.907], [-2.365, 4.988, 15.93], [-5.004, 7.61, 15.964], [0.12, 4.868, 16.526], [-2.506, 7.472, 16.528], [-5.145, 10.11, 16.546], [2.597, 4.735, 17.087], [-0.002, 7.355, 17.088], [-2.626, 9.982, 17.116], [-1.465, 3.278, 17.603], [-4.081, 5.899, 17.632], [-6.713, 8.538, 17.63], [-1.595, 5.773, 18.204], [-4.211, 8.389, 18.195], [1.016, 3.156, 18.195], [0.892, 5.648, 18.766], [-1.715, 8.259, 18.754], [-4.352, 10.883, 18.757], [-3.166, 4.196, 19.316], [-5.784, 6.82, 19.316], [-0.558, 1.584, 19.318], [-0.692, 4.06, 19.858], [-3.299, 6.68, 19.873], [-5.932, 9.305, 19.864], [-0.815, 6.548, 20.434], [-3.442, 9.165, 20.411], [1.793, 3.931, 20.415], [-4.879, 5.111, 20.986], [-7.498, 7.725, 20.974], [-2.261, 2.5, 21.008], [-2.39, 4.97, 21.567], [-5.011, 7.594, 21.551], [0.225, 2.366, 21.568], [-2.536, 7.452, 22.097], [-5.164, 10.065, 22.073], [0.086, 4.834, 22.074], [-0.044, 7.344, 22.673], [-2.662, 9.936, 22.62], [2.589, 4.696, 22.617]]}}, {"contact_face": "(100)", "contact_strains_percent": [-2.0, -5.3], "area_angstrom2": 92.7, "formula": "As24Ga51Mo20Ni96P30", "electron_barrier_eV": 1.17, "hole_barrier_eV": 0.63, "interface_energy_J_per_m2": 0.6, "rough_electron_barriers_at_the_semiconductors_upper_and_lower_faces_from_the_field_in_its_middle_eV": [1.09, 1.26], "depth_of_the_deepest_atom_whose_bonding_differs_from_the_bulks_angstrom": 5.5, "k_mesh": [6, 2, 1], "largest_force_eV_per_angstrom": 0.062, "relaxation_settled": true, "thickest_mixed_layer_angstrom": 2.9, "contact_atoms": 116, "contact_atoms_over_3.6_angstrom_from_the_semiconductors": 61, "structure_from_the_learned_potential": {"lattice_angstrom": [[3.93, 3.931, 0.0], [-11.791, 11.792, 0.0], [-4.276, 1.778, 37.301]], "species": ["Ni", "Ni", "Ni", "Ni", "Ni", "Mo", "Mo", "Mo", "Mo", "Mo", "Ni", "Ni", "Ni", "Ni", "Ni", "Ni", "Ni", "Ni", "Ni", "Ni", "Ni", "Ni", "Ni", "Ni", "Ni", "Ni", "P", "P", "Ni", "Ni", "P", "P", "P", "Ni", "Ni", "P", "Ga", "Ga", "Ga", "Ga", "Ga", "Ga", "As", "As", "As", "As", "As", "As", "Ga", "Ga", "Ga", "Ga", "Ga", "Ga", "P", "P", "P", "P", "P", "P", "Ga", "Ga", "Ga", "Ga", "Ga", "Ga", "As", "As", "As", "As", "As", "As", "Ga", "Ga", "Ga", "Ga", "Ga", "Ga", "P", "P", "P", "P", "P", "P", "Ga", "Ga", "Ga", "Ga", "Ga", "Ga", "As", "As", "As", "As", "As", "As", "Ga", "Ga", "Ga", "Ga", "Ga", "Ga", "P", "P", "P", "P", "P", "P", "Ga", "Ga", "Ga", "Ga", "Ga", "Ga", "As", "As", "As", "As", "As", "As", "Ga", "Ga", "Ga", "Ga", "Ga", "Ga", "Ga", "Ni", "P", "P", "Ga", "Ga", "Ni", "Ni", "Ni", "P", "P", "Ni", "Ni", "Ni", "Ni", "Ni", "P", "Ni", "Ni", "Ni", "Ni", "Ni", "Ni", "Ni", "P", "Mo", "Mo", "Mo", "Mo", "Mo", "Ni", "Ni", "Ni", "Ni", "Ni", "Ni", "Ni", "Ni", "Ni", "Ni", "Ni", "Ni", "Ni", "Ni", "Ni", "Ni", "Ni", "Ni", "Ni", "Ni", "Mo", "Mo", "Mo", "Mo", "Mo", "Ni", "Ni", "Ni", "Ni", "Ni", "Ni", "Ni", "Ni", "Ni", "Ni", "Ni", "Ni", "Ni", "Ni", "Ni", "Ni", "Ni", "Ni", "Ni", "Ni", "Mo", "Mo", "Mo", "Mo", "Mo", "Ni", "Ni", "Ni", "Ni", "Ni", "Ni", "Ni", "Ni", "Ni", "Ni", "Ni", "Ni", "Ni", "Ni", "Ni"], "cartesian_positions_angstrom": [[-2.982, 5.003, -16.245], [-10.092, 12.096, -16.214], [-0.62, 2.641, -16.232], [-5.355, 7.369, -16.159], [-7.726, 9.741, -16.15], [-2.966, 7.363, -15.592], [-0.6, 5.022, -15.606], [-7.734, 12.133, -15.562], [-5.352, 9.737, -15.546], [1.726, 2.658, -15.58], [-5.362, 12.088, -15.032], [1.747, 5.005, -15.068], [-0.618, 7.353, -15.048], [-2.992, 9.711, -15.01], [-7.766, 14.494, -14.987], [-2.169, 3.453, -14.549], [-4.523, 5.782, -14.491], [-9.31, 10.573, -14.461], [0.186, 1.12, -14.449], [-6.85, 8.225, -14.335], [-2.152, 5.796, -13.758], [0.118, 3.46, -13.738], [-9.291, 12.881, -13.624], [-7.057, 10.588, -13.525], [-4.466, 8.003, -13.539], [-6.887, 13.047, -13.182], [-3.64, 4.255, -13.191], [-1.378, 1.969, -13.141], [-4.439, 10.647, -13.126], [0.316, 5.892, -13.133], [-8.64, 8.942, -13.094], [-6.097, 6.453, -13.091], [-10.884, 11.377, -13.042], [-1.982, 8.163, -13.039], [2.495, 3.687, -13.03], [-5.849, 9.16, -12.374], [-7.86, 11.793, -11.432], [0.642, 3.754, -11.441], [-3.494, 7.829, -11.262], [-0.628, 7.85, -11.021], [-7.572, 7.937, -11.011], [3.608, 3.816, -10.941], [0.007, 5.758, -9.93], [0.037, 1.983, -9.783], [-3.965, 5.923, -9.755], [-7.93, 9.953, -9.717], [-3.87, 9.79, -9.718], [-7.892, 13.602, -9.68], [-1.99, 2.006, -8.389], [-1.948, 5.81, -8.375], [-5.896, 9.875, -8.33], [1.934, 1.923, -8.256], [-5.928, 13.766, -8.257], [-5.882, 5.93, -8.236], [-5.886, 11.797, -6.941], [-9.844, 11.78, -6.914], [-1.944, 7.818, -6.992], [-5.897, 7.907, -6.949], [1.96, 3.952, -6.995], [-1.97, 3.909, -6.966], [-7.861, 7.862, -5.61], [-7.861, 11.792, -5.61], [-3.93, 3.931, -5.61], [-3.93, 7.862, -5.61], [0.0, 0.0, -5.61], [0.0, 3.931, -5.61], [-7.861, 9.827, -4.171], [-7.861, 13.758, -4.171], [-3.93, 5.896, -4.171], [-3.93, 9.827, -4.171], [0.0, 1.965, -4.171], [0.0, 5.896, -4.171], [-5.896, 13.758, -2.731], [-9.826, 13.758, -2.731], [-1.965, 9.827, -2.731], [-5.896, 9.827, -2.731], [1.965, 5.896, -2.731], [-1.965, 5.896, -2.731], [-5.896, 11.792, -1.39], [-9.826, 11.792, -1.39], [-1.965, 7.862, -1.39], [-5.896, 7.862, -1.39], [1.965, 3.931, -1.39], [-1.965, 3.931, -1.39], [-7.861, 7.862, -0.048], [-7.861, 11.792, -0.048], [-3.93, 3.931, -0.048], [-3.93, 7.862, -0.048], [0.0, 0.0, -0.048], [0.0, 3.931, -0.048], [-7.861, 9.827, 1.39], [-7.861, 13.758, 1.39], [-3.93, 5.896, 1.39], [-3.93, 9.827, 1.39], [0.0, 1.965, 1.39], [0.0, 5.896, 1.39], [-5.896, 13.758, 2.83], [-9.826, 13.758, 2.83], [-1.965, 9.827, 2.83], [-5.896, 9.827, 2.83], [1.965, 5.896, 2.83], [-1.965, 5.896, 2.83], [-5.896, 11.792, 4.172], [-9.826, 11.792, 4.172], [-1.965, 7.862, 4.172], [-5.896, 7.862, 4.172], [1.965, 3.931, 4.172], [-1.965, 3.931, 4.172], [-7.861, 7.862, 5.513], [-7.861, 11.792, 5.513], [-3.93, 3.931, 5.513], [-3.93, 7.862, 5.513], [0.0, 0.0, 5.513], [0.0, 3.931, 5.513], [-7.905, 9.796, 7.029], [-7.762, 13.738, 6.918], [-4.075, 5.932, 6.914], [-3.871, 9.845, 6.95], [-0.107, 1.979, 7.066], [0.064, 5.875, 6.928], [-5.852, 10.281, 8.255], [-2.021, 10.016, 8.618], [2.032, 1.78, 8.261], [-2.003, 5.868, 8.124], [-9.847, 9.393, 8.605], [1.71, 5.974, 8.748], [-8.328, 11.755, 9.911], [-0.021, 1.9, 9.74], [3.733, 3.628, 10.028], [-1.464, 7.749, 9.649], [-2.682, 4.344, 9.939], [-3.676, 6.894, 10.174], [-5.931, 11.511, 10.265], [-9.432, 13.773, 10.533], [1.899, 4.546, 10.702], [-0.228, 4.194, 10.707], [-4.996, 9.354, 10.443], [-8.666, 10.284, 11.74], [-0.081, 6.498, 10.839], [-6.872, 13.818, 10.768], [-2.814, 9.067, 10.783], [-1.69, 2.805, 11.624], [-4.062, 12.163, 11.293], [-2.106, 11.37, 10.676], [-4.247, 5.173, 11.6], [0.836, 0.515, 11.745], [-1.79, 5.187, 12.162], [-6.387, 9.684, 12.079], [-4.248, 7.668, 12.348], [0.659, 2.845, 12.218], [-8.918, 12.288, 12.587], [-6.447, 12.246, 12.722], [-1.808, 7.55, 12.724], [3.069, 2.905, 12.766], [0.642, 5.228, 12.914], [-4.031, 10.126, 12.743], [-1.748, 9.988, 13.362], [0.615, 7.608, 13.339], [3.03, 5.255, 13.415], [-6.387, 14.65, 13.476], [-4.115, 12.433, 13.541], [-5.684, 8.454, 14.085], [-7.961, 10.778, 14.097], [1.433, 1.337, 14.066], [-0.942, 3.659, 14.006], [-3.322, 6.036, 13.956], [-3.316, 8.414, 14.546], [-5.658, 10.776, 14.604], [-8.0, 13.124, 14.653], [1.447, 3.651, 14.595], [-0.976, 6.033, 14.556], [-3.325, 10.752, 15.168], [-5.688, 13.108, 15.229], [3.773, 3.665, 15.19], [1.392, 6.016, 15.18], [-0.98, 8.366, 15.096], [-7.231, 9.19, 15.862], [-9.597, 11.537, 15.855], [-0.171, 2.106, 15.812], [-2.539, 4.461, 15.741], [-4.883, 6.82, 15.748], [-4.854, 9.2, 16.384], [-7.221, 11.571, 16.424], [2.215, 2.118, 16.41], [-0.153, 4.475, 16.352], [-2.518, 6.841, 16.333], [-4.881, 11.539, 16.98], [-7.248, 13.911, 17.009], [2.19, 4.455, 16.962], [-0.177, 6.82, 16.92], [-2.515, 9.177, 16.923], [-6.447, 7.593, 17.57], [-8.828, 9.968, 17.616], [0.608, 0.53, 17.602], [-1.75, 2.884, 17.554], [-4.101, 5.238, 17.527], [-6.475, 9.947, 18.179], [-8.844, 12.308, 18.189], [0.589, 2.868, 18.16], [-1.766, 5.222, 18.108], [-4.11, 7.575, 18.121], [-6.468, 12.323, 18.775], [2.959, 2.887, 18.78], [0.605, 5.241, 18.716], [-1.742, 7.592, 18.699], [-4.092, 9.952, 18.727], [-4.089, 12.333, 19.355], [-6.46, 14.698, 19.405], [2.975, 5.261, 19.364], [0.627, 7.614, 19.319], [-1.712, 9.961, 19.325], [-8.053, 10.743, 19.968], [1.38, 1.309, 19.978], [-0.979, 3.669, 19.927], [-3.314, 6.009, 19.902], [-5.671, 8.371, 19.917], [-5.684, 10.726, 20.5], [-8.052, 13.089, 20.546], [1.361, 3.672, 20.517], [-0.974, 6.009, 20.471], [-3.314, 8.36, 20.463]]}, "structure_relaxed_in_r2scan": {"lattice_angstrom": [[3.93, 3.931, 0.0], [-11.791, 11.792, 0.0], [-4.299, 1.766, 37.301]], "species": ["Ni", "Ni", "Ni", "Ni", "Ni", "Mo", "Mo", "Mo", "Mo", "Mo", "Ni", "Ni", "Ni", "Ni", "Ni", "Ni", "Ni", "Ni", "Ni", "Ni", "Ni", "Ni", "Ni", "Ni", "Ni", "Ni", "P", "P", "Ni", "Ni", "P", "P", "P", "Ni", "Ni", "P", "Ga", "Ga", "Ga", "Ga", "Ga", "Ga", "As", "As", "As", "As", "As", "As", "Ga", "Ga", "Ga", "Ga", "Ga", "Ga", "P", "P", "P", "P", "P", "P", "Ga", "Ga", "Ga", "Ga", "Ga", "Ga", "As", "As", "As", "As", "As", "As", "Ga", "Ga", "Ga", "Ga", "Ga", "Ga", "P", "P", "P", "P", "P", "P", "Ga", "Ga", "Ga", "Ga", "Ga", "Ga", "As", "As", "As", "As", "As", "As", "Ga", "Ga", "Ga", "Ga", "Ga", "Ga", "P", "P", "P", "P", "P", "P", "Ga", "Ga", "Ga", "Ga", "Ga", "Ga", "As", "As", "As", "As", "As", "As", "Ga", "Ga", "Ga", "Ga", "Ga", "Ga", "Ga", "Ni", "P", "P", "Ga", "Ga", "Ni", "Ni", "Ni", "P", "P", "Ni", "Ni", "Ni", "Ni", "Ni", "P", "Ni", "Ni", "Ni", "Ni", "Ni", "Ni", "Ni", "P", "Mo", "Mo", "Mo", "Mo", "Mo", "Ni", "Ni", "Ni", "Ni", "Ni", "Ni", "Ni", "Ni", "Ni", "Ni", "Ni", "Ni", "Ni", "Ni", "Ni", "Ni", "Ni", "Ni", "Ni", "Ni", "Mo", "Mo", "Mo", "Mo", "Mo", "Ni", "Ni", "Ni", "Ni", "Ni", "Ni", "Ni", "Ni", "Ni", "Ni", "Ni", "Ni", "Ni", "Ni", "Ni", "Ni", "Ni", "Ni", "Ni", "Ni", "Mo", "Mo", "Mo", "Mo", "Mo", "Ni", "Ni", "Ni", "Ni", "Ni", "Ni", "Ni", "Ni", "Ni", "Ni", "Ni", "Ni", "Ni", "Ni", "Ni"], "cartesian_positions_angstrom": [[-2.98, 4.99, -16.224], [-10.087, 12.076, -16.18], [-0.61, 2.628, -16.195], [-5.355, 7.36, -16.146], [-7.726, 9.732, -16.143], [-2.957, 7.358, -15.587], [-0.587, 5.022, -15.584], [-7.728, 12.126, -15.552], [-5.348, 9.729, -15.553], [1.742, 2.652, -15.569], [-5.36, 12.066, -15.019], [1.763, 4.991, -15.064], [-0.625, 7.349, -15.041], [-2.997, 9.702, -15.012], [-7.76, 14.482, -14.977], [-2.158, 3.462, -14.524], [-4.514, 5.771, -14.496], [-9.288, 10.565, -14.44], [0.2, 1.105, -14.434], [-6.86, 8.228, -14.336], [-2.165, 5.812, -13.769], [0.13, 3.432, -13.749], [-9.267, 12.869, -13.62], [-7.034, 10.579, -13.515], [-4.478, 7.996, -13.542], [-6.877, 13.039, -13.201], [-3.632, 4.252, -13.162], [-1.381, 1.955, -13.126], [-4.414, 10.609, -13.098], [0.296, 5.879, -13.215], [-8.633, 8.913, -13.084], [-6.085, 6.461, -13.116], [-10.864, 11.369, -13.023], [-2.002, 8.178, -13.049], [2.499, 3.675, -13.035], [-5.857, 9.135, -12.349], [-7.902, 11.828, -11.451], [0.632, 3.788, -11.447], [-3.487, 7.862, -11.25], [-0.619, 7.878, -11.018], [-7.568, 7.938, -10.988], [3.601, 3.826, -10.942], [-0.001, 5.776, -9.914], [0.037, 1.997, -9.785], [-3.974, 5.946, -9.741], [-7.944, 9.975, -9.721], [-3.872, 9.805, -9.688], [-7.892, 13.616, -9.667], [-1.987, 2.009, -8.383], [-1.948, 5.814, -8.365], [-5.912, 9.885, -8.317], [1.927, 1.936, -8.251], [-5.928, 13.774, -8.242], [-5.877, 5.93, -8.212], [-5.887, 11.804, -6.933], [-9.846, 11.79, -6.91], [-1.944, 7.82, -6.978], [-5.903, 7.916, -6.94], [1.963, 3.959, -6.984], [-1.971, 3.914, -6.958], [-7.861, 7.862, -5.61], [-7.861, 11.792, -5.61], [-3.93, 3.931, -5.61], [-3.93, 7.862, -5.61], [0.0, 0.0, -5.61], [0.0, 3.931, -5.61], [-7.861, 9.827, -4.171], [-7.861, 13.758, -4.171], [-3.93, 5.896, -4.171], [-3.93, 9.827, -4.171], [0.0, 1.965, -4.171], [0.0, 5.896, -4.171], [-5.896, 13.758, -2.731], [-9.826, 13.758, -2.731], [-1.965, 9.827, -2.731], [-5.896, 9.827, -2.731], [1.965, 5.896, -2.731], [-1.965, 5.896, -2.731], [-5.896, 11.792, -1.39], [-9.826, 11.792, -1.39], [-1.965, 7.862, -1.39], [-5.896, 7.862, -1.39], [1.965, 3.931, -1.39], [-1.965, 3.931, -1.39], [-7.861, 7.862, -0.048], [-7.861, 11.792, -0.048], [-3.93, 3.931, -0.048], [-3.93, 7.862, -0.048], [0.0, 0.0, -0.048], [0.0, 3.931, -0.048], [-7.861, 9.827, 1.39], [-7.861, 13.758, 1.39], [-3.93, 5.896, 1.39], [-3.93, 9.827, 1.39], [0.0, 1.965, 1.39], [0.0, 5.896, 1.39], [-5.896, 13.758, 2.83], [-9.826, 13.758, 2.83], [-1.965, 9.827, 2.83], [-5.896, 9.827, 2.83], [1.965, 5.896, 2.83], [-1.965, 5.896, 2.83], [-5.896, 11.792, 4.172], [-9.826, 11.792, 4.172], [-1.965, 7.862, 4.172], [-5.896, 7.862, 4.172], [1.965, 3.931, 4.172], [-1.965, 3.931, 4.172], [-7.861, 7.862, 5.513], [-7.861, 11.792, 5.513], [-3.93, 3.931, 5.513], [-3.93, 7.862, 5.513], [0.0, 0.0, 5.513], [0.0, 3.931, 5.513], [-7.901, 9.801, 7.046], [-7.755, 13.739, 6.919], [-4.057, 5.936, 6.911], [-3.861, 9.849, 6.949], [-0.121, 1.988, 7.056], [0.068, 5.879, 6.947], [-5.83, 10.3, 8.266], [-2.002, 10.012, 8.603], [2.02, 1.802, 8.238], [-1.997, 5.892, 8.162], [-9.849, 9.369, 8.609], [1.69, 5.995, 8.776], [-8.348, 11.795, 9.928], [-0.043, 1.878, 9.702], [3.738, 3.632, 10.005], [-1.416, 7.821, 9.676], [-2.684, 4.36, 9.947], [-3.636, 6.904, 10.158], [-5.962, 11.519, 10.285], [-9.458, 13.812, 10.501], [1.916, 4.549, 10.73], [-0.225, 4.225, 10.675], [-4.999, 9.318, 10.401], [-8.63, 10.269, 11.721], [-0.055, 6.495, 10.854], [-6.879, 13.831, 10.764], [-2.83, 9.072, 10.808], [-1.677, 2.81, 11.615], [-4.064, 12.143, 11.29], [-2.112, 11.35, 10.653], [-4.268, 5.176, 11.566], [0.81, 0.528, 11.742], [-1.781, 5.186, 12.151], [-6.345, 9.652, 12.063], [-4.267, 7.653, 12.338], [0.661, 2.883, 12.208], [-8.908, 12.275, 12.584], [-6.432, 12.25, 12.728], [-1.812, 7.545, 12.718], [3.076, 2.88, 12.758], [0.646, 5.239, 12.917], [-4.045, 10.098, 12.773], [-1.754, 9.977, 13.341], [0.612, 7.619, 13.316], [3.041, 5.25, 13.398], [-6.378, 14.652, 13.466], [-4.11, 12.417, 13.53], [-5.673, 8.452, 14.096], [-7.938, 10.765, 14.087], [1.433, 1.352, 14.06], [-0.937, 3.66, 14.001], [-3.325, 6.034, 13.962], [-3.311, 8.4, 14.545], [-5.652, 10.79, 14.643], [-7.993, 13.114, 14.651], [1.465, 3.656, 14.596], [-0.975, 6.037, 14.548], [-3.316, 10.744, 15.169], [-5.68, 13.122, 15.232], [3.791, 3.659, 15.182], [1.402, 6.022, 15.162], [-0.972, 8.371, 15.094], [-7.225, 9.181, 15.858], [-9.591, 11.529, 15.851], [-0.17, 2.1, 15.808], [-2.54, 4.456, 15.753], [-4.884, 6.813, 15.756], [-4.85, 9.187, 16.392], [-7.226, 11.56, 16.429], [2.215, 2.112, 16.404], [-0.159, 4.469, 16.349], [-2.518, 6.824, 16.334], [-4.886, 11.526, 16.994], [-7.248, 13.902, 17.021], [2.182, 4.447, 16.965], [-0.18, 6.807, 16.925], [-2.52, 9.159, 16.933], [-6.442, 7.587, 17.579], [-8.821, 9.966, 17.622], [0.607, 0.528, 17.598], [-1.749, 2.882, 17.559], [-4.098, 5.23, 17.533], [-6.475, 9.936, 18.187], [-8.848, 12.305, 18.196], [0.586, 2.863, 18.156], [-1.769, 5.215, 18.117], [-4.108, 7.563, 18.132], [-6.475, 12.307, 18.781], [2.947, 2.881, 18.781], [0.595, 5.228, 18.722], [-1.745, 7.578, 18.71], [-4.096, 9.937, 18.734], [-4.1, 12.312, 19.368], [-6.474, 14.683, 19.401], [2.954, 5.246, 19.375], [0.618, 7.588, 19.336], [-1.726, 9.94, 19.337], [-8.068, 10.723, 19.977], [1.361, 1.29, 19.984], [-0.991, 3.649, 19.943], [-3.328, 5.987, 19.922], [-5.677, 8.345, 19.936], [-5.699, 10.705, 20.498], [-8.069, 13.078, 20.542], [1.344, 3.646, 20.516], [-0.987, 5.991, 20.472], [-3.32, 8.342, 20.471]]}}], "notes_on_the_results": {"notes": ["in cells 1 and 3 the two interfaces together are rich in the semiconductor's anions, as the search could choose among a face's endings and add atoms; a real contact with fewer to draw on could have another barrier", "in all of its cells the two crystals have mixed, so the interface isn't abrupt: the barrier there is that of the mixed layer found, and not of the contact's own crystal and face, and the interface energy includes the heat of that reaction, as far as this thin cell and short search let it go", "the search could add or remove atoms at the chemical potentials given, as if from a reservoir, and the interface energy includes what that gained; had the two crystals been their only source, with pure elements left over or the alloy's proportions shifted, the same cells would give 0.75 J/m², or less if those elements reacted in turn", "along (001) this ordered alloy is a stack of pure planes, and the search tried only three of each face's four endings, so which parent compound's layer meets the contact, and a surplus of up to a plane, may come from that limit or from only a slight preference"]}, "run_times": ["structure search with the learned potential PET-MAD, 8 runs (148 to 244 atoms): 563 to 1,525 s each on 16 vCPUs (AMD EPYC, Intel Xeon).", "r²SCAN relaxation in our DFT code, 2 runs (221 to 244 atoms): 186 to 453 s each on 60 vCPUs (AMD EPYC).", "r²SCAN single point in our DFT code (244 atoms): 1,430 s on 60 vCPUs (AMD EPYC).", "r²SCAN relaxation in our DFT code, 2 runs (148 atoms): 153 to 239 s each on 16 vCPUs (AMD EPYC).", "r²SCAN single point in our DFT code, 2 runs (148 atoms): 301 to 512 s each on 16 vCPUs (AMD EPYC).", "r²SCAN single point in our DFT code (221 atoms): 359 s on 60 vCPUs (AMD EPYC)."]}